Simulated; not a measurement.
{"formula": "Cs2Tm2US6", "space_group": "C2/m", "property": "electric field gradients and quadrupole couplings", "method": {"name": "r²SCAN+rVV10", "program": "our DFT code", "known_error": "In our tests on 74 crystals, none a known magnet or with a U, 83 quadrupole couplings lay typically 10% from the measured ones, but small ones can be far off, and in four salts with nearly degenerate d orbitals Fe's Mössbauer splittings were mostly 1.6 to 3 times too large."}, "notes": ["The gradients are for atoms at rest. Vzz is the tensor's principal value of largest size. A coupling is the size of eQVzz/h, for the isotope's tabulated quadrupole moment Q (Stone, IAEA, INDC(NDS)-0833, 2021). A site's number counts its element's sites in the structure's order.", "Spin–orbit coupling is left out, which can move the gradients at and beside U. In our tests it moved some heavy elements' by next to nothing, and Bi's in Bi₂Se₃ by over half.", "Any hyperfine field from the 4f moments of Tm is left out.", "The remaining notes are on the crystal's structure and ground state.", "Tm is calculated as trivalent, with its 4f electrons held in the core, so their moment and levels are left out. Its PAW file is pslibrary's, regenerated with an added f projector that was set by agreement with VASP.", "Tm's empty 4f level may really lie below the conduction band, and narrow the gap.", "A partly filled 5f shell has several states in r²SCAN, and a calculation can end in one that is up to 0.1 eV per atom above the lowest, with another gap and another ranking of the magnetic orders.", "The ground state's moments on uranium are the spins alone, without the orbital moments that spin–orbit coupling brings. The real moments on uranium, and their order, may be quite different, or they may vanish.", "r²SCAN puts the filled 5f levels of uranium too high and the empty ones too low, so the real gap may be much wider than r²SCAN's.", "With spin–orbit coupling a gap in r²SCAN+rVV10 is usually too narrow, so it needn't be nearer the real one than the gap without.", "The ground state's values with spin–orbit coupling are our DFT code's without it, plus the changes that VASP finds in r²SCAN, since our DFT code can't add it with our PAW files that hold 4f electrons in the core.", "r²SCAN+rVV10 can choose the wrong magnetic order, or give one to a crystal that really has none."], "caution": "The crystal's structure or ground state is in some doubt; see the notes after the results.", "values": {"sites": {"Cs": {"Vzz_1e21_V_per_m2": -13.9, "asymmetry": 0.02, "isotope": "133Cs", "quadrupole_coupling_size_MHz": 1.15, "highest_NQR_line_MHz": 0.247}, "Tm": {"Vzz_1e21_V_per_m2": null}, "U": {"Vzz_1e21_V_per_m2": null}, "S1": {"Vzz_1e21_V_per_m2": -0.82, "asymmetry": 0.64, "Vzz_axis": "at 71° to its shortest bond (to Tm)", "isotope": "33S", "quadrupole_coupling_size_MHz": 1.37, "highest_NQR_line_MHz": 0.731}, "S2": {"Vzz_1e21_V_per_m2": -0.75, "asymmetry": 0.5, "isotope": "33S", "quadrupole_coupling_size_MHz": 1.25, "highest_NQR_line_MHz": 0.652}}}, "structure": {"cell": {"a": 6.865, "b": 11.95, "c": 8.483, "beta": 105.93}, "sites": [["Cs", "4g", 0, 0.1674, 0], ["Tm", "4h", 0, 0.3332, 0.5], ["U", "2c", 0, 0, 0.5], ["S", "4i", 0.2744, 0, 0.3228], ["S", "8j", 0.2266, 0.1678, 0.6774]], "relaxed_in": "r²SCAN+rVV10", "starting_structure": "a calculated one from the Alexandria database"}, "ground_state": {"method": "r²SCAN+rVV10", "program": "our DFT code", "energy_above_hull_meV_per_atom": 0, "magnetic_order_without_4f_moments": "antiferromagnetic"}, "notes_on_the_results": {"notes": ["In 10²¹ V/m², Vzz comes out as +5.01 (asymmetry 0.10) at Tm. That isn't given as a value, since the 4f electrons are frozen as a round shell, which leaves out their own gradient.", "In 10²¹ V/m², Vzz comes out as +11.9 (asymmetry 0.28) at U. That isn't given as a value, since the f shell may be partly filled, and this calculation can't be relied on for which of its orbitals are filled.", "By Löwdin's projections, S1's p orbital along the axis of Vzz holds 1.56 electrons, and the two across it 1.57 each on average; S2's p orbital along the axis of Vzz holds 1.56 electrons, and the two across it 1.57 each on average. These counts move charge from anions to cations, so they compare only between sites with like neighbours, and to about 0.03 electron. In our tests an imbalance of under 0.2 electron followed the gradient poorly.", "The gradients are those of the magnetic state, whose order, uneven filling of the orbitals or slight distortion can give a site a gradient or an asymmetry that the structure's symmetry forbids. Where it makes a site's atoms differ, the largest is given. Vzz runs from −0.75 to −0.65 at S2. An NQR line leaves out the hyperfine field of that order, which would split it.", "The remaining notes are on the crystal's structure and ground state.", "In its magnetic order, a distortion strains the crystal by up to 0.3%, which is averaged out in the structure that is given.", "The ground state's band edges weren't searched for again with spin–orbit coupling, so its gap with that may be too wide."]}, "run_times": {"this_property": ["Our DFT code, r²SCAN+rVV10 single point with electric field gradients (22 atoms, 64 k-points, spin-polarised): 13 min on 16 vCPUs (Intel Xeon).", "Our DFT code, r²SCAN+rVV10 single point (22 atoms, 64 k-points, spin-polarised): 40 min on 16 vCPUs (Intel Xeon).", "Together these used 14 vCPU-hours."]}}